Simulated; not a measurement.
{"material": "amorphous Si₀.₇Mg₀.₃O₁.₀₃N₀.₄₄ on monolayer MoS₂", "family": "amorphous insulators on monolayer channels", "design": {"channel": "MoS2", "host": "Si", "guest": "Mg", "share": 0.3, "nitrogen": 0.3}, "what": "one cell of amorphous Si₀.₇Mg₀.₃O₁.₀₃N₀.₄₄", "formula": "Mg15N22O52Si35", "method": "Quenched from the melt with the learned potential PET-MAD, which also gave the vibrations, and relaxed with its cell in r²SCAN (our DFT code). The gap with vibrations is from one snapshot, so its difference from the gap at rest is noisy. A gap is at Γ. It passes over one filled level for every 20 anions, and up to as many empty ones that are spread over fewer than ten atoms. The optical permittivity is from r²SCAN in VASP.", "check_against_measurements": {"summary": "This method failed its check, against 20 barriers for holes by photoemission on MoS₂ and WS₂ of one or more layers. A change of insulator was 1.31 eV off (root mean square), where 0.5 was allowed and predicting no change gives 1.28. The values were 1.0 eV off, and the worst, one each of TiO₂ and ZnO, 2.5 eV. Three changes of channel on silica were 0.95 eV off, against 0.57. Six conduction edges by internal photoemission were from 0.4 eV too low to 1.4 eV too high. These figures are from before hydrogen was tethered to the anions in the melt. The channel's gap, which the barrier for electrons subtracts, is unchecked, as are the density, the permittivity and the bonds.", "properties": {}}, "caveats": ["By our own rule, a cell is partly crystallised if its cations' strongest Bragg peak is over half a perfect crystal's. Glassy ones have 0.15 to 0.4 of it, and some lie between.", "The hybrid's gaps of these glasses can miss those of real films by about 2 eV either way. Silica's is 9.9 eV against a measured 8.9 (Afanas'ev and Stesmans, 2000)."], "quench_ps": 14.4, "partly_crystallised": false, "density_g_cm3": 2.549, "optical_permittivity_zz": 2.701, "gap_ev": {"r2scan": 3.393, "hse06": 4.315, "dielectric_dependent_pbe0": 6.151, "dielectric_dependent_pbe0_with_vibrations": 6.045}, "cations": {"Mg": {"anions_around": 4.533, "median_bond_angstrom": 2.05}, "Si": {"anions_around": 4.0, "median_bond_angstrom": 1.671}}, "largest_force_left_ev_angstrom": 0.047, "structure_from_learned_potential": {"lattice_angstrom": [[11.814, 0.0, 0.0], [0.0, 11.814, 0.0], [0.0, 0.0, 11.814]], "sites_fractional": [["O", 0.2007, 0.1154, 0.3018], ["Si", 0.9859, 0.3669, 0.283], ["N", 0.7433, 0.8617, 0.275], ["Si", 0.2409, 0.4817, 0.5881], ["Si", 0.1334, 0.0185, 0.5621], ["Si", 0.9537, 0.1489, 0.4531], ["Mg", 0.179, 0.2698, 0.776], ["O", 0.4503, 0.9423, 0.5776], ["O", 0.0688, 0.471, 0.2966], ["O", 0.7926, 0.9159, 0.4982], ["Si", 0.6505, 0.5695, 0.8144], ["Si", 0.9265, 0.242, 0.9098], ["Si", 0.5257, 0.961, 0.0386], ["Si", 0.9006, 0.6642, 0.7943], ["O", 0.917, 0.3735, 0.6056], ["O", 0.1988, 0.0268, 0.6832], ["Mg", 0.0104, 0.8693, 0.7439], ["O", 0.3838, 0.7474, 0.4565], ["Mg", 0.1163, 0.888, 0.1343], ["O", 0.7944, 0.9969, 0.7439], ["O", 0.1978, 0.5519, 0.9405], ["Si", 0.893, 0.4459, 0.0673], ["Mg", 0.3538, 0.1545, 0.2022], ["Si", 0.0712, 0.4935, 0.9173], ["Mg", 0.9555, 0.7301, 0.0397], ["Si", 0.1549, 0.1487, 0.0097], ["Si", 0.6866, 0.881, 0.4105], ["Si", 0.5083, 0.6962, 0.0069], ["O", 0.5956, 0.653, 0.9084], ["O", 0.6386, 0.0132, 0.3647], ["O", 0.4138, 0.3662, 0.4516], ["O", 0.198, 0.1262, 0.8739], ["Si", 0.144, 0.2109, 0.3834], ["N", 0.7581, 0.0727, 0.144], ["O", 0.3594, 0.5712, 0.596], ["O", 0.2618, 0.9097, 0.8765], ["O", 0.6135, 0.2815, 0.4631], ["Mg", 0.0027, 0.452, 0.7061], ["N", 0.8604, 0.3623, 0.9532], ["N", 0.2381, 0.531, 0.4485], ["N", 0.9526, 0.8067, 0.3672], ["O", 0.9812, 0.5593, 0.8342], ["Si", 0.2093, 0.4609, 0.3314], ["Si", 0.4724, 0.1053, 0.9059], ["Si", 0.1083, 0.6746, 0.6611], ["Si", 0.2877, 0.6616, 0.4989], ["N", 0.6, 0.7999, 0.4759], ["Si", 0.7137, 0.128, 0.0184], ["O", 0.4781, 0.2217, 0.2935], ["O", 0.038, 0.225, 0.9912], ["O", 0.9936, 0.9901, 0.8494], ["N", 0.382, 0.1504, 0.5378], ["O", 0.8512, 0.6842, 0.1779], ["O", 0.6421, 0.4395, 0.8735], ["O", 0.2225, 0.9632, 0.4689], ["Si", 0.2654, 0.0203, 0.8055], ["O", 0.5168, 0.8312, 0.0004], ["Si", 0.6085, 0.2582, 0.6027], ["Si", 0.7186, 0.3815, 0.9736], ["Si", 0.9267, 0.9168, 0.4558], ["O", 0.96, 0.6935, 0.6705], ["N", 0.0028, 0.2479, 0.3473], ["O", 0.3804, 0.0104, 0.2986], ["O", 0.5609, 0.9624, 0.1686], ["O", 0.0735, 0.3785, 0.8439], ["O", 0.5831, 0.5671, 0.6959], ["Mg", 0.16, 0.5921, 0.1145], ["O", 0.1033, 0.0409, 0.0766], ["O", 0.2663, 0.3479, 0.614], ["O", 0.2978, 0.3388, 0.8582], ["N", 0.4937, 0.3166, 0.6607], ["O", 0.1257, 0.7435, 0.057], ["O", 0.5484, 0.4375, 0.2862], ["Si", 0.3408, 0.5347, 0.9332], ["O", 0.7782, 0.6034, 0.7847], ["N", 0.3984, 0.5414, 0.8075], ["N", 0.1398, 0.5341, 0.6669], ["Si", 0.3411, 0.3082, 0.9854], ["Mg", 0.7011, 0.6138, 0.1717], ["O", 0.4589, 0.7435, 0.6658], ["N", 0.1751, 0.7283, 0.547], ["Mg", 0.4415, 0.5034, 0.1792], ["O", 0.6692, 0.265, 0.0216], ["O", 0.5448, 0.6368, 0.1251], ["N", 0.0964, 0.1502, 0.506], ["O", 0.3716, 0.6658, 0.9877], ["Si", 0.2542, 0.9874, 0.3368], ["Si", 0.3902, 0.2899, 0.5656], ["Mg", 0.1157, 0.8166, 0.4191], ["O", 0.1335, 0.7491, 0.7733], ["Si", 0.4505, 0.6106, 0.6995], ["Mg", 0.2163, 0.7622, 0.914], ["Mg", 0.4658, 0.3754, 0.813], ["Mg", 0.7434, 0.0385, 0.6012], ["N", 0.6035, 0.0541, 0.9535], ["N", 0.8502, 0.1617, 0.5435], ["N", 0.0129, 0.5167, 0.0487], ["Si", 0.8847, 0.0623, 0.8161], ["Mg", 0.4875, 0.0884, 0.3982], ["O", 0.9076, 0.7626, 0.8839], ["N", 0.4075, 0.0689, 0.778], ["Si", 0.5194, 0.3321, 0.3667], ["N", 0.0195, 0.9305, 0.5666], ["N", 0.39, 0.4379, 0.0272], ["O", 0.4604, 0.2392, 0.9371], ["O", 0.9425, 0.874, 0.14], ["O", 0.4084, 0.0323, 0.0116], ["Mg", 0.9249, 0.0317, 0.0781], ["Si", 0.6833, 0.9883, 0.2284], ["O", 0.7221, 0.2837, 0.6754], ["O", 0.9383, 0.0342, 0.3772], ["O", 0.1905, 0.8824, 0.2782], ["Si", 0.4803, 0.8099, 0.5429], ["O", 0.8886, 0.3838, 0.1941], ["O", 0.5896, 0.1123, 0.6176], ["Si", 0.8588, 0.2597, 0.6468], ["Si", 0.8757, 0.806, 0.2464], ["Si", 0.4505, 0.069, 0.6344], ["O", 0.7534, 0.4883, 0.0672], ["N", 0.9278, 0.2032, 0.7683], ["O", 0.2167, 0.3241, 0.355], ["O", 0.2684, 0.5185, 0.2231], ["N", 0.2618, 0.2249, 0.071], ["N", 0.8402, 0.1253, 0.9452]]}, "structure_after_r2scan": {"lattice_angstrom": [[11.791, -0.24, 0.082], [-0.24, 12.0, 0.292], [0.082, 0.292, 11.468]], "sites_fractional": [["O", 0.2089, 0.1201, 0.3019], ["Si", 0.9834, 0.3658, 0.2882], ["N", 0.7406, 0.8602, 0.2829], ["Si", 0.2513, 0.4856, 0.5906], ["Si", 0.1311, 0.0135, 0.564], ["Si", 0.9576, 0.1427, 0.4474], ["Mg", 0.1636, 0.2719, 0.7725], ["O", 0.45, 0.9538, 0.5713], ["O", 0.0719, 0.4677, 0.3005], ["O", 0.792, 0.9154, 0.5071], ["Si", 0.6497, 0.5768, 0.8121], ["Si", 0.9334, 0.2539, 0.9031], ["Si", 0.5222, 0.9567, 0.0385], ["Si", 0.9079, 0.6601, 0.7878], ["O", 0.9326, 0.3747, 0.588], ["O", 0.1888, 0.014, 0.6923], ["Mg", 0.0289, 0.8783, 0.7679], ["O", 0.3858, 0.7635, 0.4488], ["Mg", 0.1117, 0.8833, 0.1314], ["O", 0.7913, 0.0065, 0.7448], ["O", 0.1962, 0.5448, 0.9427], ["Si", 0.8847, 0.4381, 0.0739], ["Mg", 0.3622, 0.1611, 0.2012], ["Si", 0.0674, 0.4867, 0.9216], ["Mg", 0.9452, 0.7305, 0.0406], ["Si", 0.15, 0.1475, 0.0159], ["Si", 0.6858, 0.879, 0.4206], ["Si", 0.5088, 0.6971, 0.0056], ["O", 0.5971, 0.6583, 0.9053], ["O", 0.6381, 0.0086, 0.3684], ["O", 0.4301, 0.3739, 0.4389], ["O", 0.1934, 0.1267, 0.8756], ["Si", 0.1498, 0.2103, 0.3817], ["N", 0.7573, 0.0681, 0.14], ["O", 0.3704, 0.579, 0.5864], ["O", 0.2363, 0.9113, 0.8947], ["O", 0.6282, 0.2896, 0.4576], ["Mg", 0.9962, 0.468, 0.6938], ["N", 0.8565, 0.3618, 0.9542], ["N", 0.2446, 0.5353, 0.4448], ["N", 0.9467, 0.8042, 0.3721], ["O", 0.9789, 0.5563, 0.8415], ["Si", 0.2121, 0.4606, 0.3326], ["Si", 0.4672, 0.1062, 0.9082], ["Si", 0.1171, 0.6695, 0.6603], ["Si", 0.2935, 0.6668, 0.4888], ["N", 0.6003, 0.7994, 0.4992], ["Si", 0.7107, 0.1312, 0.0155], ["O", 0.4923, 0.2308, 0.2863], ["O", 0.0346, 0.2197, 0.9959], ["O", 0.9779, 0.9924, 0.8713], ["N", 0.3849, 0.1596, 0.5355], ["O", 0.8346, 0.678, 0.1878], ["O", 0.6386, 0.4443, 0.8701], ["O", 0.2245, 0.9653, 0.4731], ["Si", 0.2571, 0.0208, 0.8154], ["O", 0.5119, 0.8312, 0.9944], ["Si", 0.6178, 0.2631, 0.6022], ["Si", 0.7144, 0.3798, 0.9708], ["Si", 0.9247, 0.9109, 0.4603], ["O", 0.9698, 0.6653, 0.6581], ["N", 0.0121, 0.2423, 0.338], ["O", 0.3848, 0.0188, 0.2985], ["O", 0.5598, 0.9479, 0.171], ["O", 0.0569, 0.3742, 0.8473], ["O", 0.5848, 0.5867, 0.6892], ["Mg", 0.1506, 0.5857, 0.1203], ["O", 0.0982, 0.0375, 0.0845], ["O", 0.2772, 0.3533, 0.6098], ["O", 0.2891, 0.3376, 0.853], ["N", 0.5036, 0.3211, 0.6563], ["O", 0.117, 0.7356, 0.0622], ["O", 0.5744, 0.4466, 0.2724], ["Si", 0.3393, 0.5309, 0.9331], ["O", 0.7807, 0.6063, 0.7832], ["N", 0.3983, 0.5388, 0.8032], ["N", 0.1527, 0.5316, 0.6764], ["Si", 0.3362, 0.3057, 0.982], ["Mg", 0.6855, 0.578, 0.1935], ["O", 0.4416, 0.7541, 0.6745], ["N", 0.1811, 0.7251, 0.54], ["Mg", 0.4406, 0.4993, 0.1749], ["O", 0.6611, 0.2623, 0.0215], ["O", 0.5423, 0.6342, 0.1266], ["N", 0.0977, 0.1444, 0.5075], ["O", 0.3715, 0.6607, 0.9843], ["Si", 0.2563, 0.9918, 0.336], ["Si", 0.3988, 0.297, 0.5597], ["Mg", 0.111, 0.8193, 0.4217], ["O", 0.1366, 0.7443, 0.7726], ["Si", 0.4515, 0.6204, 0.6973], ["Mg", 0.2182, 0.7541, 0.9187], ["Mg", 0.4634, 0.3793, 0.8076], ["Mg", 0.7401, 0.042, 0.597], ["N", 0.5981, 0.0583, 0.9516], ["N", 0.8512, 0.1653, 0.5342], ["N", 0.0127, 0.4993, 0.0584], ["Si", 0.8817, 0.0709, 0.8169], ["Mg", 0.4937, 0.0924, 0.3981], ["O", 0.9197, 0.7622, 0.8697], ["N", 0.4007, 0.0651, 0.7809], ["Si", 0.5377, 0.338, 0.3579], ["N", 0.0187, 0.9213, 0.5724], ["N", 0.3907, 0.4307, 0.0241], ["O", 0.4527, 0.2372, 0.9326], ["O", 0.9342, 0.8665, 0.1354], ["O", 0.4038, 0.0259, 0.018], ["Mg", 0.9232, 0.0262, 0.0608], ["Si", 0.6821, 0.981, 0.2292], ["O", 0.7344, 0.2856, 0.6725], ["O", 0.9416, 0.0289, 0.3773], ["O", 0.1908, 0.8895, 0.2773], ["Si", 0.4743, 0.8215, 0.547], ["O", 0.8748, 0.3869, 0.2126], ["O", 0.5899, 0.1193, 0.6195], ["Si", 0.8697, 0.2608, 0.6355], ["Si", 0.8661, 0.7988, 0.2505], ["Si", 0.4484, 0.0749, 0.6343], ["O", 0.7479, 0.4808, 0.0673], ["N", 0.9432, 0.2064, 0.7593], ["O", 0.2238, 0.3266, 0.3606], ["O", 0.272, 0.5174, 0.2167], ["N", 0.2586, 0.2212, 0.0746], ["N", 0.8337, 0.1402, 0.936]]}, "run_times": ["r²SCAN and HSE06 on the channel in our DFT code, 2 runs (3 to 12 atoms): 8 to 30 s each on 16 vCPUs (AMD EPYC, Intel Xeon).", "melt, quench and vibrations of the glass with PET-MAD, 6 runs (124 atoms): 2,067 to 3,829 s each on 4 vCPUs (AMD EPYC).", "r²SCAN relaxation of the glass in our DFT code, 6 runs (124 atoms): 126 to 551 s each on 16 vCPUs (AMD EPYC, Intel Xeon).", "levels of the glass in our DFT code, once with HSE06 and twice with dielectric-dependent PBE0, 6 runs (124 atoms): 183 to 362 s each on 16 vCPUs (AMD EPYC, Intel Xeon).", "melt and quench of the film with PET-MAD, 16 runs (150 atoms): 918 to 3,457 s each on 4 vCPUs (AMD EPYC, Intel Xeon).", "relaxation of the sheet on the film with PET-MAD and D3, 16 runs (186 atoms): 494 to 1,458 s each on 4 vCPUs (AMD EPYC).", "r²SCAN+rVV10 relaxation of the stack in our DFT code, 16 runs (186 atoms): 57 to 361 s each on 16 vCPUs (AMD EPYC, Intel Xeon)."]}